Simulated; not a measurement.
{"subject": "Segregation of S in place of Sc to the coincidence interface of Al3Sc(111) with Ta-terminated WC-type TaN(0001)", "series": ["Guests in place of Sc at the coincidence interface of Al3Sc(111) with Ta-terminated WC-type TaN(0001), in which the guest changes", "S in place of Sc at the interfaces of Al3Sc (L12), in which the other material or the faces that meet changes"], "method": "Plane-wave PAW r²SCAN, at a cutoff of 510 eV, with no spin–orbit coupling, zero-point energy or entropy. The periodic cell has 156 sites and one guest for every 0.87 nm² of the interface, 10.0 Å from its images. Its size is fixed, and its second interface, whose atoms are held, is 14.3 Å away across the Al3Sc. The learned potential PET-MAD proposed forms at the interface from 24 starts. r²SCAN relaxed 1 of those forms, mostly the likeliest to be lowest. The perfect crystal, in a cell of 108 sites, was searched likewise. Throughout, the perfect crystal included, the guest replaces one Sc atom. It may prefer another sort of site, which isn't compared here. A guest beside a vacancy wasn't tried, and a large one may lie lower there. Nor was it tried on the sites of the TaN or inside that, where it may lie lower. Relaxations ran to 0.015 eV/Å, looser than the program's default, on 4 k-points with a Gaussian smearing of 0.25 eV. Each energy is a single point on 27 k-points, at a smearing of 0.15 eV, with a search for lower electronic states, extrapolated to no smearing. In those the program solves a few k-points and interpolates to the rest, which isn't its default, and the search's trials take a coarser mesh. The other cells' meshes are about as dense. The other methods are such single points on r²SCAN's lowest structures, scaled to their own volume of Al3Sc: PBEsol (480 eV, lengths × 0.9961) and RPBE (480 eV, lengths × 1.0128). Neighbours are an element's atoms up to 1.25 times as far as its nearest. A segregation energy is a form's energy less that of the guest's lowest form in the perfect crystal, so a negative one means that the interface binds it. Whether the guest would dissolve or precipitate isn't tested.", "known_errors": "In our tests on 6 cases at interfaces, twice the area moved the lowest segregation energy by 0.04 eV on average (8% of the mean size, and at most 0.11 eV), and the change in the work of separation by 0.07 eV on average (8% of the mean size, and at most 0.18 eV). Harder searches on other potentials found a form over 0.05 eV lower, in the bulk or at the interface, in none of 20 random cases, and on the faces in 4 of 20. None of those tests had a compound wire or SiO2. ", "lab_check": "Too few measurements could be compared to pass or fail our segregation energies at interfaces. Against the only one, a loosely measured enthalpy at Al's interface with Al₂O₃, r²SCAN bound the guest too weakly, by 57% of the measured size.", "clean_interface": {"method": "r²SCAN", "surface_cells_of_wire_and_partner": [1, 4], "angle_between_their_shortest_lattice_vectors_deg": 0.0, "wire_strain_percent": 0, "partner_principal_strains_percent": [-1.6, -1.6], "wire_thickness_A": 14.3, "partner_thickness_A": 11.1, "wire_atoms_in_a_full_layer": 12, "wire_atoms_added_at_the_interface": 0, "wires_outer_layers": [{"atoms": 12, "spacing_from_the_partners_first_layer_A": 2.37}], "pairs_across_the_interface": {"Al-N": {"shortest_A": 3.78}, "Al-Ta": {"shortest_A": 2.82, "within_3.49_A": {"pairs_per_nm2": 31.1, "mean_A": 2.85}}, "Sc-N": {"shortest_A": 4.02}, "Sc-Ta": {"shortest_A": 3.06, "within_4.08_A": {"pairs_per_nm2": 10.4, "mean_A": 3.06}}}, "work_of_separation_J_m2": 4.36, "work_of_parting_one_layer_within_the_wire_J_m2": 2.73, "found_by": "learned potentials' searches over translations and the number of the wire's formula units, with the lowest forms relaxed in r²SCAN. The orientation and termination were chosen, and the interface was kept sharp."}, "in_the_perfect_crystal": [{"form": "in place of Sc", "r²SCAN": {"site_without_the_guest": {"neighbours": "12 Al at a mean 2.89 Å", "Voronoi_volume_A3": 17.1}, "guest_off_that_site_A": 1.25, "guest_to_neighbours_A": {"Al": [2.34, 2.35, 2.35, 2.35], "Sc": [2.81]}, "guest_Voronoi_volume_A3": 16.5, "largest_move_of_the_host_A": 0.17, "guest_Bader_charge_e": -2.08}}], "at_the_interface": [{"form": "in place of Sc, 0.6 Å from the plane", "such_places_per_nm2": 3.46, "r²SCAN": {"site_without_the_guest": {"neighbours": "9 Al at a mean 2.88 Å and 3 Ta at a mean 3.06 Å", "Voronoi_volume_A3": 17.6}, "guest_off_that_site_A": 0.8, "guest_to_neighbours_A": {"Ta": [2.44, 2.44, 2.44], "Al": [2.95, 2.95, 2.95, 2.95, 2.95, 2.95, 3.38, 3.39, 3.39], "N": [3.22]}, "guest_Voronoi_volume_A3": 16.7, "largest_move_of_the_host_A": 0.13, "guest_Bader_charge_e": -1.31, "segregation_energy_eV": -1.47}}], "lowest_form": {"segregation_energy_eV": {"r²SCAN": -1.47, "PBEsol": -1.56, "RPBE": -1.32}, "agreement": "The methods agree on the sign. In r²SCAN, PBEsol and RPBE the interface binds the guest. They span 0.24 eV, or 15% of the largest."}, "cohesion": {"method": "The cell is parted between its two materials by 13 Å of vacuum, with a dipole correction, and relaxed. The change in the work of separation is the guest's energy on the faces less that in its lowest form at the interface (Rice and Wang's measure), so a positive one strengthens it and a negative one embrittles it. This is ideal brittle parting, with no plasticity, and it matters only as far as the guest gathers there. r²SCAN relaxed 6 forms on the faces, all but one from the potential. The two materials stay joined at the cell's second interface.", "lab_check": "This sort missed its lab check, of the sign of a guest's effect on adhesion. With the guest in the lowest form that counted on either face, r²SCAN (in some cases r²SCAN+rVV10) had the right sign in 12 of 13 cases where it lowers a measured adhesion, and in 6 of 11 where it raises one (3 of 11 before we found values on oxides' faces unsound, and stopped counting them). With the guest kept on the wire's face those were 9 of 13 and 9 of 11. Most of the measurements are loose, and a bare face can be far more reactive than a real one.", "doubts": ["Some of these results are doubtful; see the notes after them."], "with_the_guest_on_the_face_of_the_wire": {"form": "0.8 Å beyond the outermost plane of the face of Al3Sc, with one Sc site left empty 3.6 Å away", "r²SCAN": {"site_without_the_guest": {"neighbours": "9 Al at a mean 2.88 Å"}, "guest_off_that_site_A": 3.61, "guest_to_neighbours_A": {"Al": [2.35, 2.36, 2.36], "Sc": [3.16, 3.33, 3.34]}, "largest_move_of_the_host_A": 0.64, "guest_Bader_charge_e": -1.7, "change_in_work_function_eV": -0.21, "segregation_energy_eV": -2.23}, "change_in_work_of_separation_eV_per_guest": {"r²SCAN": -0.76, "PBEsol": -0.23, "RPBE": -0.55}, "at_this_coverage": {"r²SCAN": {"J_m2": -0.14, "percent_of_the_clean_work": -3.2}}, "agreement": "The methods agree on the sign. In r²SCAN, PBEsol and RPBE it lowers the work of this parting, which isn't the easiest. They span 0.53 eV, or 70% of the largest."}, "with_the_guest_on_the_face_of_the_other_material": {"form": "1.8 Å beyond the outermost plane of the face of TaN, with one Sc site left empty on the other face", "r²SCAN": {"site_without_the_guest": {"neighbours": "9 Al at a mean 2.88 Å"}, "guest_to_neighbours_A": {"Ta": [2.46, 2.46, 2.47], "N": [3.21]}, "largest_move_of_the_host_A": 0.14, "guest_Bader_charge_e": -1.03, "change_in_work_function_eV": -0.03, "segregation_energy_eV": -4.03}, "change_in_work_of_separation_eV_per_guest": {"r²SCAN": -2.56, "PBEsol": -2.08, "RPBE": -2.27}, "at_this_coverage": {"r²SCAN": {"J_m2": -0.47, "percent_of_the_clean_work": -10.8}}, "agreement": "The methods agree on the sign. In r²SCAN, PBEsol and RPBE it lowers the work of separation of the interface. They span 0.48 eV, or 19% of the largest."}, "notes_on_the_results": {"doubts": ["In r²SCAN, on the faces, the cell without the guest is magnetic, which may be an artefact.", "The clean Al3Sc parts more easily within itself, so this isn't where the joint would break, and its own atoms may also gain by staying on the other face."]}}, "structure": {"about": "The lowest form at the interface, relaxed in r²SCAN, in Å, from the guest outwards. The interface is normal to z.", "cell": [[8.669, 5.005, 0.0], [-8.669, 5.005, 0.0], [-2.89, 1.668, 25.415]], "atoms": "S 0.00 0.00 0.00; Ta 0.00 -1.68 1.77; Ta 1.46 0.84 1.77; Ta -1.46 0.84 1.77; Al -1.43 -2.51 -0.61; Al 1.43 -2.51 -0.61; Al -2.89 0.02 -0.61; Al 2.89 0.02 -0.61; Al -1.46 2.49 -0.61; Al 1.46 2.49 -0.61; N 0.00 0.00 3.22; Al 1.41 -0.82 -2.96; Al 0.00 1.63 -2.96; Al -1.41 -0.82 -2.97; Ta 2.91 -1.68 1.69; Ta -2.91 -1.68 1.69; Ta 0.00 3.37 1.69; N 1.45 -2.50 3.21; N -1.45 -2.50 3.21; N 2.89 -0.01 3.21; N -2.89 -0.01 3.21; N 1.44 2.51 3.21; N -1.44 2.51 3.21; Sc 0.00 -3.36 -3.05; Sc -2.91 1.68 -3.05; Sc 2.91 1.68 -3.05; Ta -1.45 -4.16 1.75; Ta 4.32 0.83 1.75; Ta -4.32 0.83 1.75; Ta 2.88 3.33 1.75; Ta -2.88 3.34 1.75; Ta 0.00 -1.67 4.65; Ta 1.45 0.84 4.65; Ta -1.45 0.84 4.65; Al 0.00 -4.96 -0.57; Al 4.29 2.48 -0.58; Al 4.38 -2.52 -0.57; Al -2.88 -3.31 -3.08; Al 2.88 -3.31 -3.08; Al -4.31 -0.84 -3.08; Al 4.31 -0.83 -3.08; Al 1.43 4.15 -3.08; Al 1.44 0.83 -5.40; Al -1.45 0.83 -5.40; Al 0.00 -1.67 -5.40; Ta 2.89 -1.67 4.64; Ta -2.89 -1.67 4.64; Ta 0.00 3.34 4.64; Sc -5.78 0.00 -0.80; Sc 5.78 0.00 -0.80; N 4.33 2.50 3.20; N -4.33 2.50 3.20; N 0.00 0.00 6.10; Sc 2.88 -1.66 -5.42; Sc 0.00 3.33 -5.42; Sc -2.88 -1.66 -5.42; Ta -1.45 -4.17 4.65; Ta 4.33 0.83 4.65; Ta -4.34 0.83 4.65; Ta -2.89 3.34 4.65; N 5.78 0.00 3.21; N -5.78 0.00 3.21; N 1.45 -2.50 6.10; N -1.45 -2.50 6.10; N 2.89 0.00 6.10; N -2.89 0.00 6.10; N 1.44 2.51 6.10; N -1.44 2.51 6.10; Al 4.33 0.84 -5.43; Al -4.33 0.84 -5.43; Al 1.44 -4.17 -5.43; Al -1.44 -4.17 -5.43; Al 2.89 3.33 -5.43; Ta -7.22 0.85 1.75; Ta -5.78 -1.67 4.65; Ta 0.00 -1.67 7.55; Ta 1.44 0.83 7.55; Ta -1.45 0.83 7.55; Sc 0.00 0.00 -7.79; N -4.33 -2.50 6.10; N 0.00 5.00 6.10; N -4.34 2.50 6.10; Al 7.24 -0.85 -3.08; Al 5.78 -1.67 -5.43; Ta 2.89 -1.67 7.56; Ta -2.89 -1.67 7.56; Ta 0.00 3.34 7.56; Al -1.45 2.50 -7.78; Al 1.45 2.50 -7.78; Al -1.44 -2.51 -7.78; Al 1.44 -2.51 -7.78; Al 2.89 0.01 -7.78; Al -2.89 0.01 -7.78; N 5.78 0.00 6.10; N -5.78 0.00 6.10; Ta -7.22 0.83 4.65; Ta -1.45 -4.17 7.55; Ta 4.33 0.83 7.55; Ta -2.89 3.34 7.55; Ta -4.34 0.83 7.55; N 0.00 0.00 8.99; N -8.67 0.00 3.20; Al 4.33 2.50 -7.79; Al 0.00 -5.00 -7.79; Al 4.34 -2.50 -7.79; N 2.89 -0.01 8.99; N 1.45 -2.50 8.99; N -1.45 -2.50 8.99; N 1.44 2.51 8.99; N -2.89 -0.01 8.99; N -1.44 2.51 8.99; Ta -5.78 -1.67 7.55; Sc 5.78 0.00 -7.81; Sc -5.78 0.00 -7.81; Al 0.00 1.64 -10.16; N -4.33 -2.50 8.99; N 0.00 5.00 8.99; Al -1.43 -0.82 -10.16; Al 1.43 -0.82 -10.16; N -4.34 2.51 8.99; Ta -7.22 0.83 7.55; Ta 1.45 0.84 10.45; Ta 0.00 -1.67 10.45; Ta -1.45 0.84 10.45; N 5.78 0.00 8.99; N -5.78 0.00 8.99; Sc 2.89 1.67 -10.19; Sc -2.89 1.67 -10.19; Sc 0.00 -3.34 -10.19; Ta 2.89 -1.67 10.50; Ta 0.00 3.34 10.50; Ta -2.89 -1.67 10.50; Al 4.35 -0.82 -10.16; Al 2.89 -3.36 -10.16; Al -4.35 -0.82 -10.16; Ta 2.89 3.33 10.45; Ta 4.33 0.84 10.45; Ta -1.44 -4.17 10.45; Ta -2.89 3.33 10.45; Ta -4.33 0.84 10.45; Al 5.78 1.64 -10.16; Al 7.20 -0.82 -10.16; Al -7.21 -0.82 -10.16; Ta -7.23 0.84 10.45; Al 1.39 0.80 -12.64; Al 0.00 -1.60 -12.64; Al -1.39 0.80 -12.64; Sc 2.89 -1.67 -12.45; Sc 0.00 3.34 -12.45; Sc -2.89 -1.67 -12.45; Al 4.39 0.80 -12.64; Al 1.50 -4.20 -12.64; Al -4.39 0.80 -12.64; Al 5.78 -1.60 -12.64; Al -5.78 -1.60 -12.64; Al 7.17 0.80 -12.64"}, "run_times": ["relaxations with the learned potential PET-MAD, which propose the guest's sites, 3 runs (108 to 156 atoms): 97 to 164 s each on 16 vCPUs (AMD EPYC).", "r²SCAN relaxation, 14 runs (108 to 156 atoms): 79 to 1,265 s each on 8 vCPUs (AMD EPYC, AMD EPYC 9755, Intel Xeon).", "r²SCAN single point, with a search for lower electronic states, in the DFT code, 2 runs (108 atoms): 355 to 375 s each on 8 vCPUs (AMD EPYC).", "PBEsol stresses of the perfect crystal, for its lattice, in the DFT code (4 atoms): 5 s on 16 vCPUs (AMD EPYC).", "PBEsol single point, with a search for lower electronic states, in the DFT code, 2 runs (108 atoms): 85 to 137 s each on 8 vCPUs (AMD EPYC).", "RPBE stresses of the perfect crystal, for its lattice, in the DFT code (4 atoms): 5 s on 16 vCPUs (AMD EPYC).", "RPBE single point, with a search for lower electronic states, in the DFT code, 2 runs (108 atoms): 108 to 166 s each on 8 vCPUs (AMD EPYC).", "r²SCAN single point, with a search for lower electronic states, in the DFT code (156 atoms): 977 s on 16 vCPUs (AMD EPYC).", "r²SCAN single point, with a search for lower electronic states, in the DFT code, 3 runs (156 atoms): 51 to 251 s each on one H200.", "PBEsol single point, with a search for lower electronic states, in the DFT code, 3 runs (156 atoms): 23 to 45 s each on one H200.", "PBEsol single point, with a search for lower electronic states, in the DFT code (156 atoms): 716 s on 16 vCPUs (Intel Xeon).", "RPBE single point, with a search for lower electronic states, in the DFT code, 3 runs (156 atoms): 24 to 47 s each on one H200.", "RPBE single point, with a search for lower electronic states, in the DFT code (156 atoms): 567 s on 16 vCPUs (AMD EPYC).", "r²SCAN single point, with a search for lower electronic states, in the DFT code (156 atoms): 248 s on one H100.", "PBEsol single point, with a search for lower electronic states, in the DFT code (156 atoms): 44 s on one H100.", "RPBE single point, with a search for lower electronic states, in the DFT code (156 atoms): 43 s on one H100."]}